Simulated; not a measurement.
{"formula": "CaNb2O4", "space_group": "Pbcm", "property": "vacancy", "of": {"defect": "Ca vacancy", "charge": 0}, "method": {"name": "r²SCAN supercell, relaxed in a fixed cell", "program": "dft", "known_error": "In 25 pure metals the vacancy's energy was 0.3 eV from the measured one on average and up to 1.1 eV off, and five vacancies other than O's in compounds with a gap were 0.2 to 1.1 eV too low; no alloy or metallic compound was checked, and of magnetic compounds only two oxides, whose O vacancies were 0.3 and 0.9 eV too high."}, "notes": ["It is in a supercell of 112 atoms that repeats every 11.7 Å.", "In the compound the chemical potential of Ca is at most its element's, and wherever it is lower, the vacancy costs less by as much.", "Only the neutral defect was calculated, though in a crystal with a gap a charged one may cost less.", "The remaining notes are on the crystal's structure and ground state.", "The gap in r²SCAN is typically 20 to 30% too narrow, by our tests."], "caution": "Some of these results are doubtful; see the notes after them.", "values": {"formation_energy_with_its_atom_put_in_its_element_eV": 4.16, "the_same_with_no_atom_moved_eV": 4.96, "element_as": "fcc Ca (space group Fm-3m)", "change_of_net_moment_muB": 0.0}, "structure": {"cell": {"a": 5.058, "b": 11.898, "c": 5.844}, "sites": [["Ca", "4d", 0.1915, 0.0037, 0.25], ["Nb", "4c", 0.3439, 0.25, 0], ["Nb", "4d", 0.1597, 0.7464, 0.25], ["O", "4d", 0.4861, 0.8565, 0.25], ["O", "4d", 0.4941, 0.6402, 0.25], ["O", "8e", 0.0074, 0.1379, 0.5043]], "relaxed_in": "r²SCAN", "starting_structure": "a measured one from the Crystallography Open Database"}, "ground_state": {"method": "r²SCAN", "program": "dft", "energy_above_hull_meV_per_atom": 0, "magnetic_order": "none"}, "notes_on_the_results": {"notes": ["Relaxing moves the nearest atoms: 6 O by 0.08 Å outwards on average.", "The crystal's gap in r²SCAN is 1.52 eV, and the vacancy leaves 2.0 holes in the valence band or near it. Electrons or holes crowd the band of so small a cell, and an estimate of that, 0.44 eV, has been taken off the energy. Even so, the vacancy's energy can lie 0.5 eV from a lone one's.", "Many real oxides, nitrides and halides trap a hole on one or two anions beside a cation's vacancy, and a functional without exact exchange tends to spread it. So such a vacancy's empty levels may lie much deeper in the gap, and nothing here shows that it is a shallow acceptor.", "A learned potential (PET-OMat) gave DFT its first guess, and found no other low minimum by pushing the atoms around this vacancy. Four further starting structures for DFT had a new bond between two of the vacancy's anions. Those gave no clearly lower form."]}, "run_times": {"this_property": ["The learned potential PET-OMat, relaxations of a supercell with a vacancy (111 atoms, 1 defect position): 91 s on 16 vCPUs (AMD EPYC).", "r²SCAN relaxation in a fixed cell, 6 runs (6 k-points): from 47 s (112 atoms, 5 steps) to 3.3 min (111 atoms, 8 steps) on 16 vCPUs (Intel Xeon), summing to 11 min.", "r²SCAN single point, 12 runs (111 atoms): from 42 s (6 k-points) to 6.9 min (6 k-points, spin-polarised) on 16 vCPUs (Intel Xeon), summing to 33 min.", "r²SCAN single point, 2 runs (28 atoms): 32 s (24 k-points) and 52 s (64 k-points) on 4 vCPUs (Intel Xeon).", "Together these used 12 vCPU-hours.", "Its runs, timed or not, include those on the perfect crystal, but not any shared ones behind its element's energy."]}}